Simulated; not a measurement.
{"formula": "Co2Mn3O8", "space_group": "Pmn2_1", "property": "electronic permittivity and Born charges", "method": {"name": "HSE06 perturbation theory, with the ions held, on the structure from r²SCAN+U (U = 2.3 eV on Co and 1.7 eV on Mn), in its magnetic order", "program": "dft", "known_error": "In our tests of HSE06 on 15 magnetic insulators, beside four in which it gave no value or didn't finish, the electronic permittivity was typically 6% from the measured one, and no crystal's mean error was much over 10%, except in two compounds of Eu, whose values were 20 and 51% too high."}, "notes": ["The structure's stability wasn't tested in HSE06.", "The remaining notes are on the crystal's structure and ground state.", "In our tests on oxides, the gap in r²SCAN with a U missed measured ones by 0.5 eV on average, and was about as often too wide as too narrow.", "r²SCAN+U can choose the wrong magnetic order, or give one to a crystal that really has none."], "caution": "Some of these results are doubtful; see the notes after them.", "values": {"electronic_permittivity": null, "refractive_index": null, "principal_refractive_indices": null, "birefringence": null, "reflectance_below_the_gap": null, "electronic_polarisability_Å3_per_formula_unit": null, "electronic_permittivity_tensor": null, "born_charges_e": null}, "structure": {"cell": {"a": 5.745, "b": 4.915, "c": 9.324}, "sites": [["Co", "2a", 0, 0.1712, 0], ["Co", "2a", 0, 0.173, 0.3958], ["Mn", "2a", 0, 0.8235, 0.6826], ["Mn", "4b", 0.2405, 0.6667, 0.1846], ["O", "2a", 0, 0.1582, 0.7901], ["O", "2a", 0, 0.493, 0.5771], ["O", "2a", 0, 0.5411, 0.0706], ["O", "2a", 0, 0.8099, 0.2929], ["O", "4b", 0.2216, 0.016, 0.5657], ["O", "4b", 0.237, 0.655, 0.7881]], "relaxed_in": "r²SCAN+U (U = 2.3 eV on Co and 1.7 eV on Mn)", "starting_structure": "a measured one from the Crystallography Open Database"}, "ground_state": {"method": "r²SCAN+U", "program": "dft", "energy_above_hull_meV_per_atom": 0, "magnetic_order": "ferrimagnetic"}, "notes_on_the_results": {"notes": ["The numbers that follow are only as calculated, and are too unsure to count as results. The response to a field didn't converge with the k-points of our usual mesh, and a run on a finer one gave no result.", "Electronic permittivity ε∞, with the ions held: 6.95 along a, 7.01 along b and 4.91 along c, with a mean of 6.29. Well below the gap and above the vibrations, the mean gives a refractive index of 2.508, and the birefringence is 0.432.", "Born charges in e, as means over directions, with their range over an element's sites: Co +2.27 to +2.36, Mn +4.19 to +4.30, O −2.34 to −1.90."]}, "run_times": {"this_property": ["HSE06 single point (26 atoms, 18 k-points, spin-polarised): 3.6 min on 16 vCPUs (AMD EPYC).", "HSE06 DFPT permittivity and Born charges with their ground state (26 atoms, 18 k-points, spin-polarised): 29 min on 32 vCPUs (AMD EPYC).", "PBEsol+U single point, 3 runs (26 atoms, spin-polarised): from 24 s (36 k-points) to 2.7 min (144 k-points) on 4 vCPUs (Intel Xeon), summing to 3.5 min.", "PBEsol+U search for the lowest filling of the orbitals (26 atoms, 12 k-points, spin-polarised, light settings): 2.4 min on 4 vCPUs (Intel Xeon 6975P-C).", "PBEsol+U single point with band energies, 3 runs (26 atoms, 144 k-points, spin-polarised): from 63 s (bands at 10 k-points) to 1.8 min (bands at 4 k-points) on 4 vCPUs, summing to 4.4 min.", "PBEsol+U single point with band energies (26 atoms, 144 k-points, bands at 26 k-points, spin-polarised): 36 s on 16 vCPUs (AMD EPYC).", "HSE06 DFPT permittivity and Born charges with their ground state, unfinished (26 atoms, 90 k-points, spin-polarised): 10 h on 32 vCPUs (AMD EPYC).", "Together these used 337 vCPU-hours."]}}